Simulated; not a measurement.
{"formula": "Zn3BeS4", "space_group": "R3m", "property": "Pockels effect", "method": {"name": "r²SCAN perturbation theory for χ⁽²⁾, the Raman tensors, the Born charges and the vibrations at Γ, in a clamped cell at 0 K and at low optical frequency", "program": "The DFT code, with our own scripts for combining those by Veithen, Gonze and Ghosez's formula", "known_error": "In our tests on ten bulk crystals with gaps over 1.5 eV in r²SCAN, a main entry was typically 16% from the measured one and 0.6 to 1.3 times it, but three or four times off against films of AlN and GaN, and other entries were rougher."}, "notes": ["r is in Voigt's notation, with x along a and z along c. Symmetry gives the entries that aren't listed, and all change sign in the inverted crystal.", "Each largest value is over all polarisations of the light and directions of the field. The field's sense, which isn't given, is the one that makes r positive, and its parts' signs follow that.", "A field E changes the refractive index n by −n³rE/2.", "The remaining notes are on the crystal's structure and ground state.", "The gap in r²SCAN is typically 20 to 30% too narrow, by our tests."], "values": {"largest_r_pm_per_V": 1.47, "largest_n3r_pm_per_V": 18.2, "largest_n3r_over_the_permittivity_along_the_field_pm_per_V": 2.26, "of_the_largest_r": {"light_polarised": "along c", "field": "along c", "electrons_part_pm_per_V": 1.24, "ions_part_pm_per_V": 0.23, "clamped_permittivity_along_the_field": 8.07, "vibrations_that_give_most": [{"frequency_cm-1": 251, "part_pm_per_V": 0.24, "kinetic_energy": "48% on S and 46% on Zn"}, {"frequency_cm-1": 318, "part_pm_per_V": 0.05, "kinetic_energy": "75% on S and 22% on Zn"}, {"frequency_cm-1": 594, "part_pm_per_V": -0.05, "kinetic_energy": "85% on Be and 14% on S"}]}, "r_pm_per_V": {"r33": 1.47, "r22": 0.9, "r51": -0.65, "r13": -0.62}, "electrons_parts_pm_per_V": {"r33": 1.24, "r22": 0.82, "r51": -0.57, "r13": -0.57}, "ions_parts_pm_per_V": {"r33": 0.23, "r22": 0.08, "r51": -0.08, "r13": -0.04}, "refractive_indices_for_light_polarised": {"across c": 2.296, "along c": 2.313}}, "structure": {"cell": {"a": 3.722, "c": 36.596}, "sites": [["Zn", "3a", 0, 0, 0], ["Zn", "3a", 0, 0, 0.247], ["Zn", "3a", 0, 0, 0.494], ["Be", "3a", 0, 0, 0.7466], ["S", "3a", 0, 0, 0.1837], ["S", "3a", 0, 0, 0.4303], ["S", "3a", 0, 0, 0.6895], ["S", "3a", 0, 0, 0.9367]], "relaxed_in": "r²SCAN", "starting_structure": "a calculated one from the Materials Project"}, "ground_state": {"method": "r²SCAN", "program": "dft", "energy_above_hull_meV_per_atom": 37, "magnetic_order": "none"}, "notes_on_the_results": {"notes": ["The electrons' response keeps r²SCAN's own gap, which is about 3.2 eV on its k-mesh, though a mesh can miss the band edges. The cell is clamped, as above its acoustic resonances, so the part that a piezoelectric strain adds is left out.", "The product n³r is largest for about the same light and field as r.", "The ratio of n³r to the clamped permittivity along the field is largest for about the same light and field as r."]}, "run_times": {"this_property": ["r²SCAN DFPT Raman tensors and χ⁽²⁾ with their ground state (8 atoms, 25 k-points, 675-point k-mesh for the density and further k-points of its own for the field's response): 84 s on 16 vCPUs (AMD EPYC).", "r²SCAN DFPT Γ-point phonons, permittivity and Born charges with their ground state (8 atoms, 100 k-points, further k-points of its own for the field's response): 33 s on 16 vCPUs (Intel Xeon).", "Together these used 31 vCPU-minutes."]}}